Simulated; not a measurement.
{"material": "amorphous As₁₅Ge₇Se₇₈", "nominal_atomic_percent": {"As": 15.0, "Ge": 7.0, "Se": 78.0}, "how_its_cells_were_made": "A learned potential (a NEP) cooled 6 melts of about 100 atoms (starting temperature 1200 K) at 0.7 K/ps, under 0.3 GPa, and another, PET-MAD, annealed them. VASP, in r²SCAN+rVV10 without spin, then relaxed each glass's atoms and volume at 0 K. The melts were cooled under a load, which was chosen to bring six trial glasses near their measured densities. So fast a quench leaves more disorder than a real glass has, and the composition may really crystallise or unmix.", "cell": "Number 5 of 6. One cell's values scatter about the glass's.", "atoms_in_the_cell": {"As": 14, "Ge": 7, "Se": 76}, "structure": {"method": "A learned potential's quench, last relaxed in r²SCAN+rVV10 by our DFT code.", "cubic_cell_side_angstrom": 14.373, "positions_angstrom": {"As": [[13.92, 0.89, 8.43], [3.25, 13.55, 1.86], [9.16, 14.22, 6.08], [3.83, 3.6, 6.67], [8.85, 13.39, 13.68], [7.7, 9.73, 13.41], [11.88, 5.01, 9.74], [9.51, 5.81, 0.85], [7.08, 8.18, 8.67], [14.02, 9.59, 5.5], [6.57, 11.39, 6.92], [10.37, 11.06, 11.43], [3.86, 6.82, 10.23], [12.86, 14.17, 1.06]], "Ge": [[0.99, 1.8, 1.61], [0.4, 6.78, 9.76], [0.52, 3.4, 11.07], [5.63, 10.97, 1.51], [1.2, 4.38, 4.16], [2.75, 10.83, 3.8], [7.35, 4.84, 9.86]], "Se": [[6.18, 1.4, 13.31], [0.59, 4.12, 1.87], [11.58, 4.63, 0.97], [10.11, 9.4, 13.13], [6.06, 3.71, 13.0], [2.7, 11.36, 11.25], [3.95, 12.4, 12.95], [8.82, 3.11, 9.22], [9.82, 7.51, 7.11], [8.24, 4.7, 2.62], [5.55, 6.98, 13.44], [5.03, 11.72, 8.76], [1.29, 10.76, 1.91], [13.15, 1.88, 10.49], [2.07, 9.7, 5.76], [3.34, 1.57, 1.78], [2.45, 2.44, 12.1], [8.89, 6.5, 5.2], [8.21, 11.29, 8.68], [2.23, 0.27, 11.22], [6.16, 4.26, 1.54], [10.88, 2.85, 13.98], [3.04, 13.14, 4.26], [13.61, 11.84, 4.81], [12.42, 8.24, 0.92], [13.36, 13.12, 9.37], [11.45, 0.37, 5.49], [4.81, 9.73, 3.36], [7.52, 11.87, 12.31], [13.7, 9.9, 7.87], [0.25, 6.89, 12.16], [6.23, 1.64, 4.37], [8.76, 12.4, 4.5], [8.57, 1.67, 4.6], [3.14, 0.42, 9.03], [4.56, 10.27, 13.86], [14.3, 7.41, 2.31], [8.24, 0.84, 12.25], [1.6, 8.55, 1.18], [11.89, 1.74, 7.35], [5.5, 8.56, 10.53], [11.0, 13.11, 12.58], [0.65, 11.82, 8.31], [2.06, 2.54, 5.41], [12.67, 10.38, 11.08], [8.51, 6.52, 11.14], [7.88, 10.3, 1.39], [13.76, 11.23, 13.02], [14.13, 0.41, 3.06], [10.76, 1.13, 1.17], [10.47, 7.75, 2.09], [3.27, 5.94, 6.34], [10.56, 5.52, 11.7], [12.66, 7.11, 8.73], [14.32, 1.05, 13.97], [13.92, 5.16, 5.72], [3.25, 6.77, 12.62], [10.44, 11.04, 7.77], [10.18, 4.65, 8.08], [5.14, 6.37, 1.29], [12.4, 6.33, 4.37], [5.39, 3.85, 10.7], [5.69, 3.8, 5.16], [2.91, 6.01, 4.03], [10.53, 4.91, 4.61], [5.65, 13.33, 1.63], [10.46, 12.73, 2.9], [6.45, 5.95, 7.95], [1.31, 10.02, 12.58], [2.12, 8.3, 9.27], [1.27, 4.62, 9.2], [10.28, 9.6, 5.98], [13.71, 4.77, 12.64], [5.98, 9.05, 6.68], [12.15, 11.13, 3.06], [5.33, 14.02, 9.23]]}}, "density": {"method": "The volume that VASP's r²SCAN+rVV10 gave after the learned potential's quench.", "known_error": "It was about 4% under the measured density in 32 chalcogenide glasses and films.", "g_per_cm3": 4.23}, "thermal_conductivity": {"method": "Calculated by the harmonic theory of Allen and Feldman, in r²SCAN+rVV10 without spin, by our plane-wave PAW DFT code. That relaxed the cell's atoms again at its volume, to 0.003 eV/Å, and found its force constants by perturbation theory, at 300 eV and Γ. They were interpolated to 4×4×4 wavevectors, with the long-ranged forces of the Born charges. A mode's diffusivity sums its couplings to the others by the heat flux, and we gave that sum's delta function a Gaussian's standard deviation of 0.38 meV, which is four spacings of the lower half of the modes. The modes have Bose–Einstein statistics, and the structure is frozen at every temperature. Anharmonicity, the long free paths of sound waves, any electrons' heat and a film's interfaces are left out.", "known_error": "It usually reads low, and it failed its check on changes. For about 35 chalcogenide glasses and films at room temperature, it gave a median of about 0.75 of the measured value, and 0.6 to 1.15 for eight in ten. Most bulk selenides read about 0.7, as did Ge₂Sb₂Te₅, the best-measured film, while one laboratory's films and two Te-rich glasses mostly read high. It followed the changes among bulk Ge–Ga–Se glasses, but among like tellurides it did worse than assuming none. Other temperatures are unchecked, and many such glasses soften or crystallise below 600 K.", "at_300_k_w_per_m_k": 0.136, "along_x_y_and_z_at_300_k_w_per_m_k": [0.174, 0.134, 0.1], "by_temperature_w_per_m_k": {"100 K": 0.124, "150 K": 0.131, "200 K": 0.134, "250 K": 0.135, "300 K": 0.136, "400 K": 0.137, "500 K": 0.137, "600 K": 0.138}}, "dielectric_response": {"method": "Perturbation theory in r²SCAN+rVV10 by our DFT code, on one shifted k-point, with the ions' part from the harmonic modes at Γ. One soft mode can dominate that part in a cell.", "known_error": "These weren't checked against measurements, and defect levels in a quenched cell's gap can inflate them. In 99 chalcogenide cells the electronic constant was a median 6% above that of a method in VASP, and the static one 9%.", "electronic_dielectric_constant": 7.36, "static_dielectric_constant": 9.39, "mean_born_charges_e": {"As": 1.63, "Ge": 2.4, "Se": -0.52}}, "run_times": ["r²SCAN+rVV10 relaxation, perturbation theory with a field and Allen–Feldman sums in our DFT code (97 atoms): 1,086 s on 16 vCPUs (AMD EPYC)."]}